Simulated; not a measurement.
{"formula": "Ba3Fe2NpO9", "space_group": "P-3m1", "property": "effective masses", "method": {"name": "r²SCAN+U without spin–orbit coupling or phonons, as the bare bands' conductivity masses, averaged over each edge's carriers at 300 K", "program": "The DFT code and BoltzTraP2 26.3.1"}, "notes": ["A carrier's mass is the harmonic mean over directions.", "The distance to the next band is the least at one k-point, among the states within 0.1 eV of the edge.", "The moments are held in their order, which a real crystal may have lost at 300 K. Another order, even of nearly the same energy, can halve or double a heavy mass.", "Values are capped at 50 mₑ. A heavier mass is only rough, and the interpolation's noise can make it far too light.", "These masses can depend strongly on the U, and with the same U two codes differed by a quarter in one of our tests. Real carriers in such a crystal may hop as small polarons, which are left out.", "In reality an actinide's 5f bands are much changed by spin–orbit coupling and by correlation, which are left out, so the figures for any edge that is made of them are only a rough guide.", "The remaining notes are on the crystal's structure and ground state.", "A partly filled 5f shell has several states in r²SCAN, and a calculation can end in one that is up to 0.1 eV per atom above the lowest, with another gap and another ranking of the magnetic orders.", "The ground state's moments on neptunium are the spins alone, without the orbital moments that spin–orbit coupling brings. The real moments on neptunium, and their order, may be quite different, or they may vanish.", "r²SCAN puts the filled 5f levels of neptunium too high and the empty ones too low, so the real gap may be much wider than r²SCAN's, as it was by 1.5 to 2 eV in our tests of three dioxides.", "With spin–orbit coupling a gap in r²SCAN+U is usually too narrow, so it needn't be nearer the real one than the gap without.", "r²SCAN+U can choose the wrong magnetic order, or give one to a crystal that really has none."], "caution": "Some of these results are doubtful; see the notes after them.", "structure": {"cell": {"a": 5.8, "c": 7.17}, "sites": [["Ba", "1a", 0, 0, 0], ["Ba", "2d", "1/3", "2/3", 0.3185], ["Fe", "2d", "1/3", "2/3", 0.8553], ["Np", "1b", 0, 0, 0.5], ["O", "3e", 0.5, 0, 0], ["O", "6i", 0.1673, 0.8327, 0.6674]], "relaxed_in": "r²SCAN+U (U = 2.5 eV on Fe)", "starting_structure": "a calculated one from the Alexandria database"}, "values": {"electron_mass_mₑ": 34, "electron_masses_by_direction_mₑ": {"in the ab plane": 26, "along c": "over 50"}, "electron_density_of_states_mass_mₑ": 38, "effective_density_of_conduction_states_at_300_K_per_cm3": 5.8e+21, "distance_to_the_next_conduction_band_of_its_spin_eV": 0.0, "hole_mass_mₑ": "over 50", "hole_masses_by_direction_mₑ": {"in the ab plane": "over 50", "along c": "over 50"}, "hole_density_of_states_mass_mₑ": 28, "effective_density_of_valence_states_at_300_K_per_cm3": 3.7e+21, "distance_to_the_next_valence_band_of_its_spin_eV": 0.22}, "ground_state": {"method": "r²SCAN+U", "program": "dft", "energy_above_hull_meV_per_atom": 0, "magnetic_order": "antiferromagnetic"}, "notes_on_the_results": {"notes": ["Electrons: 26.3 mₑ in the ab plane and 86 along c, with a harmonic mean of 34.2. Their density-of-states mass, with all bands and valleys, is 37.7 mₑ. Two bands of one spin meet at the edge, to within 5 meV.", "Holes: 760 mₑ in the ab plane and 6100 along c, with a harmonic mean of 1100. Their density-of-states mass, with all bands and valleys, is 27.9 mₑ. At the edge's own wavevector, the next band of its spin lies 0.28 eV lower. Among the states within 0.1 eV of the edge, that vertical distance falls to about 0.22 eV.", "The magnetic cell is twice as large as the crystal's primitive cell. That folds the bands, so the next band can be the same one, brought from another wavevector.", "The remaining notes are on the crystal's structure and ground state.", "The ground state's band edges weren't searched for again with spin–orbit coupling, so its gap with that may be too wide."], "on_the_method": {"known_error": "We have no test on magnets or on bands as narrow as its electrons' and holes', whose masses depend strongly on the functional and the U, and whose real carriers often hop as small polarons."}}, "run_times": {"this_property": ["r²SCAN+U single point with band energies, 6 runs (30 atoms, 144 k-points, spin-polarised): from 18 s (bands at 19 k-points) to 3.2 min (bands at 320 k-points) on 16 vCPUs, summing to 11 min.", "BoltzTraP2, band interpolation and Boltzmann transport (30 atoms, 40 bands, 191 irreducible k-points): 15 s on 4 vCPUs (AMD EPYC).", "Together these used 3.0 vCPU-hours."]}}